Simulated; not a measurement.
{"formula": "Ba2FeScO5", "space_group": "Cmc2_1", "property": "effective masses", "method": {"name": "r²SCAN+U without spin–orbit coupling or phonons, as the bare bands' conductivity masses, averaged over each edge's carriers at 300 K", "program": "The DFT code and BoltzTraP2 26.3.1"}, "notes": ["A carrier's mass is the harmonic mean over directions.", "The distance to the next band is the least at one k-point, among the states within 0.1 eV of the edge.", "The masses are averaged over magnetic domains.", "The moments are held in their order, which a real crystal may have lost at 300 K. Another order, even of nearly the same energy, can halve or double a heavy mass.", "Values are capped at 50 mₑ. A heavier mass is only rough, and the interpolation's noise can make it far too light.", "These masses can depend strongly on the U, and with the same U two codes differed by a quarter in one of our tests. Real carriers in such a crystal may hop as small polarons, which are left out.", "The remaining notes are on the crystal's structure and ground state.", "In our tests on oxides, the gap in r²SCAN with a U missed measured ones by 0.5 eV on average, and was about as often too wide as too narrow.", "r²SCAN+U can choose the wrong magnetic order, or give one to a crystal that really has none."], "caution": "Some of these results are doubtful; see the notes after them.", "structure": {"cell": {"a": 3.41, "b": 15.063, "c": 10.942}, "sites": [["Ba", "4a", 0, 0.1125, 0], ["Ba", "4a", 0, 0.1338, 0.3665], ["Fe", "4a", 0, 0.4422, 0.2329], ["Sc", "4a", 0, 0.2118, 0.6563], ["O", "4a", 0, 0.0541, 0.6538], ["O", "4a", 0, 0.2891, 0.0378], ["O", "4a", 0, 0.3198, 0.2857], ["O", "4a", 0, 0.3406, 0.6777], ["O", "4a", 0, 0.499, 0.3814]], "relaxed_in": "r²SCAN+U (U = 2.5 eV on Fe)", "starting_structure": "a calculated one from the Alexandria database"}, "values": {"electron_mass_mₑ": 24, "electron_masses_by_direction_mₑ": {"along c": 15, "along a": 24, "along b": "over 50"}, "electron_density_of_states_mass_mₑ": 10, "effective_density_of_conduction_states_at_300_K_per_cm3": 8.1e+20, "distance_to_the_next_conduction_band_of_its_spin_eV": 0.0, "hole_mass_mₑ": 19, "hole_masses_by_direction_mₑ": {"along a": 8.3, "along b": 46, "along c": "over 50"}, "hole_density_of_states_mass_mₑ": 18, "effective_density_of_valence_states_at_300_K_per_cm3": 1.9e+21, "distance_to_the_next_valence_band_of_its_spin_eV": 0.0}, "ground_state": {"method": "r²SCAN+U", "program": "dft", "energy_above_hull_meV_per_atom": 93, "magnetic_order": "antiferromagnetic"}, "notes_on_the_results": {"notes": ["Electrons: 14.9 mₑ along c, 23.7 along a and 58 along b, with a harmonic mean of 23.7. Their density-of-states mass, with all bands and valleys, is 10.2 mₑ. At the edge's own wavevector, the next band of its spin lies 0.11 eV higher. Among the states within 0.1 eV of the edge, that vertical distance falls to zero.", "Holes: 8.30 mₑ along a, 46.4 along b and 50 along c, with a harmonic mean of 18.5. Their density-of-states mass, with all bands and valleys, is 18.0 mₑ. At the edge's own wavevector, the next band of its spin lies 0.03 eV lower. Among the states within 0.1 eV of the edge, that vertical distance falls to zero.", "The magnetic cell is twice as large as the crystal's primitive cell. That folds the bands, so the next band can be the same one, brought from another wavevector.", "The remaining notes are on the crystal's structure and ground state.", "The crystal lies 93 meV per atom above another structure of this formula, one built by analogy with a form of Ba₂YFeO₅, in space group P2_1/m."], "on_the_method": {"known_error": "We have no test on magnets or on bands as narrow as its electrons' and holes', whose masses depend strongly on the functional and the U, and whose real carriers often hop as small polarons."}}, "run_times": {"this_property": ["r²SCAN+U single point with band energies, 7 runs (36 atoms, 72 k-points, spin-polarised): from 84 s (bands at 1 k-point) to 4.7 min (bands at 157 k-points) on 16 vCPUs, summing to 26 min.", "BoltzTraP2, band interpolation and Boltzmann transport (36 atoms, 36 bands, 155 irreducible k-points): 7 s on 4 vCPUs (AMD EPYC).", "Together these used 6.9 vCPU-hours."]}}